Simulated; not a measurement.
{"formula": "Ni3Cu", "space_group": "R-3m", "property": "magnetocrystalline anisotropy and orbital moments", "method": {"name": "r²SCAN with spin–orbit coupling, in the projected form, by second variation, summed by tetrahedra", "program": "dft", "known_error": "On 20 ferromagnetic metals in our tests, given their measured structures and orders, it had the measured easy direction for 16 and the anisotropy constant within a factor of two for 10, but another order can reverse its sign. r²SCAN has no unique form for spins that can tilt. On 60 random magnets with small cells, in the DFT code but with smearing, older PAW data and coarser k-meshes, the spin–orbit part in its multicollinear form, which we trust less, differed from the projected form's by a median of 21%, and had the other sign for 6. In the projected form, second variation came within 10% of self-consistent runs for 56 of the 58 of those that had both."}, "notes": ["These values belong to the calculated collinear order, which may well not be the real one, and another order would have others.", "The anisotropy is for 0 K, and includes the dipolar energy. We haven't tested the orbital moments against measurements.", "An element's sites are numbered as they come in the structure.", "The remaining notes are on the crystal's structure and ground state.", "r²SCAN can give a metal moments that are too large, or that the real one lacks, and can choose the wrong order."], "caution": "The crystal's structure or ground state is in some doubt; see the notes after the results.", "values": {"anisotropy_constant_MJ_per_m3": -0.76, "anisotropy_energy_meV_per_magnetic_atom": -0.067, "easy_plane_at_right_angles_to": "c", "direction_is_clear_of_the_k_point_error": true, "field_that_turns_it_out_of_the_plane_T": 3.3, "spin_magnetisation_T": 0.58, "orbital_moments_μB": {"spins along c": {"Ni1": 0.052, "Ni2": 0.051}, "spins along a": {"Ni1": 0.053, "Ni2": 0.052}}}, "structure": {"cell": {"a": 2.472, "c": 24.301}, "sites": [["Ni", "3a", 0, 0, 0], ["Ni", "6c", 0, 0, 0.2516], ["Cu", "3b", 0, 0, 0.5]], "relaxed_in": "r²SCAN", "starting_structure": "a calculated one from the Alexandria database"}, "ground_state": {"method": "r²SCAN", "program": "dft", "energy_above_hull_meV_per_atom": 26, "magnetic_order": "ferromagnetic", "kind_of_order_is_decided_in_this_method": false}, "notes_on_the_results": {"notes": ["Spin–orbit coupling is added to the collinear state by second variation. In r²SCAN the spin moments within atomic spheres are Ni1 0.86, Ni2 0.74 μB.", "The spins lie in the plane at right angles to c. Along c they cost 0.067 meV per magnetic atom more, so K = −0.76 MJ/m³, to within about 0.07 from the k-points and how they are summed.", "In meV per magnetic atom, the energy along a less that along c is made of −0.050 from spin–orbit coupling in second variation with smearing, −0.013 from removing the smearing and −0.004 from the dipolar fields between the atoms (without a sample's shape). Half the change in each element's spin–orbit energy is Ni −0.055, Cu +0.004. That splits what two elements cause together equally between them, and would add up to the first part if second order were exact.", "Orbital moments are means over a site's atoms, projected on orthogonalised (Löwdin) atomic orbitals, in second variation, and positive where parallel to the atom's spin.", "As a magnet it has no easy axis, and so no magnetic hardness.", "The dipolar part is summed over the spin density of the run without spin–orbit coupling. It leaves out each atom's field on itself, taking an atom to be all the points that lie nearest to it.", "In its projected form, r²SCAN sees the spin density only along the direction that is being tested, so a tilt of the spins away from that direction has no exchange field.", "The finest k-mesh has 27,648 points. The directions' energies are summed on it by tetrahedra, which have no smearing but converge more slowly with the k-mesh. The density, the spin and orbital moments and the elements' shares have a Gaussian smearing of 0.1 eV. The PAW data and the cutoff, of 528 eV, are the defaults of the DFT code.", "The remaining notes are on the crystal's structure and ground state.", "The magnetic order is undecided, since the lowest states are too close to rank with confidence."]}, "run_times": {"this_property": ["r²SCAN single point (4 atoms, 1,024 k-points, spin-polarised): 24 s on 4 vCPUs (Intel Xeon).", "NumPy and SciPy, dipolar sum over the spin density: 2 s on 4 vCPUs (Intel Xeon).", "r²SCAN single point with force-theorem magnetic anisotropy, continued from the converged state, 2 runs (4 atoms, 1,024 k-points, spin-polarised): 2.7 min (8,192-point k-mesh for the non-self-consistent bands) and 5.6 min (27,648-point k-mesh for the non-self-consistent bands) on 4 vCPUs (Intel Xeon).", "Together these used 35 vCPU-minutes."]}}